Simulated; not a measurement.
{"formula": "YSc3Ag2", "space_group": "Pmc2_1", "property": "orbital make-up of the electronic states", "method": {"name": "r²SCAN, with Löwdin's projections of the states", "program": "our DFT code", "known_error": "In our tests on 61 crystals, our DFT code and VASP agreed within 0.05 eV on a centre and 1 point on a share nine times in ten, but another choice of orbitals often changes a share by 10 to 60% of itself, and typically moves a centre by 0.1 eV, or by 0.3 for an early metal's d and 0.7 for a metal's p."}, "notes": ["Our DFT code projects the states on free atoms' orbitals, made orthogonal by Löwdin's method, and our own script averages over energy, so counts and shares are approximate.", "A shell's centre is the mean energy of the middle 80% of its filled states, over all its element's atoms, and its marks are the means around their 10% and 90% points. Its count includes its share of the bonds, so a formally empty shell has one too.", "Energies are from the Fermi level, and states are counted down to −12 eV, or −17 for Y 4d and Sc 3d. A shell may have gaps between its marks, so its centre is a mean and needn't be a level. Weight in a distant band can pull a mark far out, and the centre too.", "Densities of states are of both spins, and are converged to about 5%, except beside narrow peaks and in dips. Those at the Fermi level are averaged over about 0.1 eV, so beside a steep edge they take in its tail.", "The rest of the states lies in shells that aren't named, such as most elements' outer s, or in no orbital, as between the atoms. Most metals' empty p shells aren't projected on, so their neighbours' counts and shares take in part of that weight.", "The d shells of Y and Sc are wide enough to take in part of the neighbours' states, so their weight in the filled states and at the Fermi level can be too high."], "values": {"filled_shells": {"Y 4d": {"electrons_per_atom": 2.2, "centre_eV": -1.36, "lower_mark_eV": -4.5, "upper_mark_eV": -0.2}, "Sc 3d": {"electrons_per_atom": 1.8, "centre_eV": -1.13, "lower_mark_eV": -4.3, "upper_mark_eV": -0.2}, "Ag 4d": {"electrons_per_atom": 9.7, "centre_eV": -5.42, "lower_mark_eV": -5.6, "upper_mark_eV": -5.2}}, "states_at_the_fermi_level_per_eV_per_atom": 0.71, "mean_states_per_eV_per_atom_in_ranges_from_the_fermi_level": {"−1.5 to 0 eV": 0.8, "−0.3 to 0 eV": 0.98, "0 to 0.3 eV": 0.81, "0 to 1.5 eV": 1.27}, "shares_at_the_fermi_level_percent": {"Sc 3d": 56, "Y 4d": 23, "Ag 4d": 2, "the rest": 20}, "states_at_the_fermi_level_per_eV_per_atom_of_its_element": {"Y 4d": 0.97, "Sc 3d": 0.79, "Ag 4d": 0.048}}, "structure": {"cell": {"a": 4.808, "b": 8.537, "c": 6.767}, "sites": [["Y", "2a", 0, 0.0659, 0], ["Sc", "2a", 0, 0.3336, 0.3693], ["Sc", "2b", 0.5, 0.1818, 0.6672], ["Sc", "2b", 0.5, 0.4372, 0.0404], ["Ag", "2a", 0, 0.3559, 0.7713], ["Ag", "2b", 0.5, 0.1518, 0.265]], "relaxed_in": "r²SCAN", "starting_structure": "a calculated one from the Alexandria database"}, "ground_state": {"method": "r²SCAN", "program": "our DFT code", "energy_above_hull_meV_per_atom": 14, "magnetic_order": "none"}, "repeats": [{"of": "the analysis of the shells", "report": ["Our own script projected VASP's r²SCAN states of our DFT code's structure on free atoms' orbitals, made orthogonal by Löwdin's method, so counts and shares are approximate.", "Filled states per atom, of the shells that this analysis covers, with their centre, and in brackets their mean energies around the 10% and the 90% mark: Y 4d, 2.2 electrons at −1.37 eV (−4.47 to −0.22); Sc 3d, 1.8 electrons at −1.13 eV (−4.30 to −0.20); Ag 4d, 9.7 electrons at −5.41 eV (−5.59 to −5.24).", "Energies are from the Fermi level, and states are counted down to −12 eV, or −17 for Y 4d and Sc 3d. A shell may have gaps between its marks, and a little weight in a distant band can pull either one far out. The d shells of Y and Sc are wide enough to take in part of their neighbours' states, so their counts can be too high."]}, {"of": "the analysis of the Fermi level", "report": ["Our own script projected VASP's r²SCAN states of our DFT code's structure on free atoms' orbitals, made orthogonal by Löwdin's method, so counts and shares are approximate.", "States at the Fermi level, per eV and per atom of each element: Y 4d 0.938, Sc 3d 0.765 and Ag 4d 0.047. So the states there are 23% Y 4d, 55% Sc 3d, 2% Ag 4d and 20% in other orbitals. The d shells of Y and Sc are wide enough to take in part of their neighbours' states, so their shares can be too high.", "All the states, of both spins, per eV and atom: 0.690 at the Fermi level. Below it they average 0.980 over 0.3 eV and 0.801 over 1.5 eV, and above it 0.816 and 1.270.", "Within 1.5 eV of the Fermi level, and averaged over about 0.1 eV, that density is highest (2.15) at +0.85 eV. It is lowest (0.37) at −1.25 eV."]}], "notes_on_the_results": {"notes": ["Within 1.5 eV of the Fermi level the density of states, per eV and atom and averaged over about 0.1 eV, is highest (2.14) at +0.85 eV. Within 1.5 eV of the Fermi level it is lowest (0.37) at −1.25 eV."]}, "run_times": {"this_property": ["Our DFT code, r²SCAN single point with density of states (12 atoms, 192 k-points, 1,120-point k-mesh for the density of states): 63 s on 16 vCPUs (AMD EPYC)."]}}